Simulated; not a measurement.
{"formula": "Rh2MnIn", "space_group": "Fm-3m", "property": "phonon-limited electrical resistivity", "method": {"name": "An attempt at harmonic phonons and their coupling to each spin's electrons by linear response in PBEsol, without spin–orbit coupling, and then at the Boltzmann equation with the spins held as they came out, whose result our own script scales to the converged plasma energies", "program": "dft"}, "notes": ["Magnons and disorder of the spins are left out. They add to the resistivity and mix the two spins' currents, the more so the nearer the ordering temperature is, which isn't calculated here.", "These numbers are for spins that are held in order, which can itself make directions differ. If the real crystal orders only below 300 K, or not at all, then at 300 K its current isn't polarised, and any disordered moments may scatter more than the phonons do.", "It's in PBEsol since we don't run r²SCAN's linear response on magnets.", "The remaining notes are on the crystal's structure and ground state.", "r²SCAN can give a metal moments that are too large, or that the real one lacks, and can choose the wrong order."], "caution": "Some of these results are doubtful; see the notes after them.", "structure": {"cell": {"a": 6.252}, "sites": [["Rh", "8c", 0.25, 0.25, 0.25], ["Mn", "4a", 0, 0, 0], ["In", "4b", 0.5, 0.5, 0.5]], "relaxed_in": "r²SCAN", "starting_structure": "a calculated one from the Open Quantum Materials Database"}, "values": {"resistivity_300K_microohm_cm": null}, "ground_state": {"method": "r²SCAN", "program": "dft", "energy_above_hull_meV_per_atom": 0, "magnetic_order": "antiferromagnetic"}, "notes_on_the_results": {"notes": ["No value is given. Its Fermi surface has features that are too fine for the mesh. There were 2 runs, in which the phonons' mesh, the k-points and the Fermi surface's mesh stood for supercells of the following widths. At 18, 35 and 105 Å, the Fermi surface wasn't well resolved. At 18, 35 and 140 Å, the same happened. No larger mesh was tried, by our limits on a calculation's memory and time.", "The run's numbers follow all the same. They may be far off.", "The DFT code relaxed the crystal again in PBEsol, starting from the ground state's magnetic order, where its volume is 2.7% smaller. The moments within its atoms' spheres are 11% below the ground state's. Linear response gave its harmonic phonons and their coupling to each spin's electrons, on a mesh that stands for a supercell 18 Å wide.", "With the spins held as they came out, the Boltzmann equation gives a perfect crystal 23.6 μΩ cm from phonons at 300 K, as the inverse of its mean conductivity. Its principal values are 18.3, 18.3 and 57.5. The mean free path, weighted by the current, is 10.1 nm.", "Carriers, in PBEsol: those of each spin have a plasma energy of 2.03 eV and 0.34 states per eV per atom, with λ = 0.22 and λ_tr = 0.24. λ_tr counts each collision by how much it turns the current.", "The two spins conduct alike along every direction, so the current isn't polarised.", "By Drude's formula, the resistivity is scaled from the plasma energies on the Fermi surface's mesh to the converged ones. On half as many points along each axis of that mesh, it differs by under 1%. For a spin that carries much of the current, the density of states on the mesh for the Fermi surface is 16% above the converged one, so λ is probably about as much too high. These numbers are from the run at 18, 35 and 140 Å. At q = (0.13, 0.13, −0.13) and q = (0.37, 0.37, 0.62) in the reciprocal axes of the cell that is given, where a distortion would double the magnetic cell, the phonons are merely interpolated, so an instability there could be missed.", "The remaining notes are on the crystal's structure and ground state.", "In its magnetic order, a distortion shifts atoms by up to 0.02 Å, which is averaged out in the structure that is given."], "on_the_method": {"known_error": "It leaves out magnons and disorder of the spins, and in our tests it gave 0.24 to 0.79 times the measured resistivities of seven magnets that are ordered at 300 K, and Fe's current a polarisation of 21%, against 77% measured in a film (arXiv:2412.20531). Those runs had passed the checks that this one failed."}}, "run_times": {"this_property": ["PBEsol single point (16 atoms, 49 k-points, spin-polarised): 10 s on 4 vCPUs (Intel Xeon).", "PBEsol single point (16 atoms, 432 k-points, spin-polarised): 15 s on 16 vCPUs (Intel Xeon).", "PBEsol relaxation (16 atoms, 169 k-points, spin-polarised, 5 steps): 9 s on 16 vCPUs (Intel Xeon).", "PBEsol DFPT electron–phonon coupling with its ground state and Boltzmann resistivity, 2 runs (16 atoms, 128 k-points, 16-point q-mesh, spin-polarised): 13 h (3,456-point fine k- and q-mesh) and 15 h (8,192-point fine k- and q-mesh) on 60 vCPUs (Intel Xeon).", "Together these used 1662 vCPU-hours."]}}